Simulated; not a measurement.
{"formula": "Rb2AgCaI5", "space_group": "Cmc2_1", "property": "relaxed structure and formation energy", "method": {"name": "r²SCAN+rVV10", "program": "our DFT code"}, "notes": ["A learned potential took the relaxation's first steps, and DFT finished it. No distortion of lower symmetry was looked for, except any that an order of spins or orbitals brings, so the crystal may be unstable against one.", "The values with spin–orbit coupling rest on a further run, with no atom moved. All the others leave it out. In our tests on six compounds, our DFT code and VASP differed by 0.01 eV per atom on average in the coupling's effect on the formation energy.", "The hull is built from a list of measured and predicted phases of these elements, in the same method. Most of those were relaxed by a learned potential and then loosely by DFT, which in a few left the potential's cell as it was.", "In our tests the cohesive energies of 22 transition metals missed by 0.4 eV per atom on average, and a compound carries its elements' errors in proportion.", "A label such as Rb1 counts that element's sites, in the structure's order.", "The formation energy is relative to bcc Rb, fcc Ag, fcc Ca and solid I₂.", "Our list of phases has no other structure of this formula, so none was compared.", "r²SCAN+rVV10 puts Cu's and Ag's filled d levels too high, so such a compound's gap is typically 1 to 2 eV too narrow, and can close.", "With spin–orbit coupling a gap in r²SCAN+rVV10 is usually too narrow, so it needn't be nearer the real one than the gap without."], "caution": "Some of these results are doubtful; see the notes after them.", "structure": {"cell": {"a": 4.697, "b": 20.585, "c": 14.81}, "sites": [["Rb", "4a", 0, 0.1176, 0], ["Rb", "4a", 0, 0.1238, 0.3655], ["Ag", "4a", 0, 0.4468, 0.2611], ["Ca", "4a", 0, 0.1994, 0.6729], ["I", "4a", 0, 0.0473, 0.6569], ["I", "4a", 0, 0.2964, 0.0305], ["I", "4a", 0, 0.3046, 0.3198], ["I", "4a", 0, 0.3493, 0.6821], ["I", "4a", 0, 0.5029, 0.4301]], "relaxed_in": "r²SCAN+rVV10", "before_relaxation": {"source": "a calculated one from the Alexandria database", "space_group": "Cmc2_1", "cell": {"a": 4.758, "b": 21.699, "c": 15.211}, "sites": [["Rb", "4a", 0, 0.1147, 0], ["Rb", "4a", 0, 0.123, 0.367], ["Ag", "4a", 0, 0.4366, 0.2512], ["Ca", "4a", 0, 0.2048, 0.6673], ["I", "4a", 0, 0.0599, 0.6473], ["I", "4a", 0, 0.29, 0.027], ["I", "4a", 0, 0.3022, 0.3102], ["I", "4a", 0, 0.3478, 0.6808], ["I", "4a", 0, 0.4984, 0.4122]]}}, "values": {"formation_energy_eV_per_atom": -1.456, "energy_above_hull_meV_per_atom": 2, "cohesive_energy_eV_per_atom": 3.05, "band_gap_eV": 3.3, "gap_is_direct": true, "least_direct_gap_eV": 3.3, "density_g_per_cm3": 4.42, "volume_Å3_per_atom": 39.78, "magnetic_order": "none", "formation_energy_with_spin_orbit_eV_per_atom": -1.44, "band_gap_with_spin_orbit_eV": 3.08, "least_direct_gap_with_spin_orbit_eV": 3.08, "dimensions_of_bonding": 3, "is_polar": true, "nearest_neighbours_Å": {"Ag–I": 2.76, "Ca–I": 3.09, "Rb–I": 3.55}, "neighbours": {"Rb1": "8 I at 3.57 to 4.11 Å", "Rb2": "7 I at 3.55 to 3.78 Å", "Ag": "4 I (1 at 2.76, 2 at 2.81 and 1 at 3.05 Å) [AgI₄, with angles of 98, 101, 113 and 119°]", "Ca": "6 I at 3.09 to 3.20 Å [CaI₆ octahedron, angles 85 to 96°]", "I1": "2 Ag at 2.81 Å (113° apart), 1 Ca at 3.14 Å and 1 Rb at 4.11 Å", "I2": "2 Ca at 3.16 Å (96° apart) and 3 Rb (1 at 3.71 and 2 at 3.77 Å)", "I3": "1 Ag at 3.05 Å, 2 Ca at 3.20 Å and 3 Rb (1 at 3.78 and 2 at 3.90 Å)", "I4": "1 Ca at 3.09 Å and 4 Rb (2 at 3.63 and 2 at 3.64 Å)", "I5": "1 Ag at 2.76 Å and 4 Rb (2 at 3.55 and 2 at 3.57 Å)"}, "lowest_mixture_of_other_formulas": [{"formula": "RbCaI3", "space_group": "Pnma", "share_of_atoms": 0.556, "formation_energy_eV_per_atom": -1.82, "structure_is_from": "the Materials Project"}, {"formula": "Rb2AgI3", "space_group": "Pnma", "share_of_atoms": 0.333, "formation_energy_eV_per_atom": -1.249, "structure_is_from": "the Materials Project"}, {"formula": "AgI", "space_group": "P6_3mc", "share_of_atoms": 0.111, "formation_energy_eV_per_atom": -0.269, "structure_is_from": "the Materials Project"}], "energy_above_that_mixture_meV_per_atom": 2}, "notes_on_the_results": {"notes": ["Through its 4 I, Ag shares edges with 2 Ca, and corners with 2 Ag (Ag–I–Ag 113°). Through its 6 I, Ca shares edges with 2 Ag and 2 Ca. That count leaves out Rb.", "No moments survive from a start with parallel spins.", "The band gap is direct, at Γ.", "Its band edges weren't searched for again with spin–orbit coupling, so its gap with that may be too wide."], "on_the_method": {"known_error": "On compounds with a large volume per atom in our tests, it missed measured formation enthalpies by 0.06 eV per atom and volumes by 1.7% on average. Its competing phases and elements may have used any of our builds. Put on one zero, their energies agreed within 0.13 meV per atom in nine of ten, but about one magnetic run in fifty ended in another state."}}, "run_times": {"relaxation_and_ground_state": ["The learned potential PET-MAD, first guess at the structure, which DFT may not use (18 atoms): 14 s on 4 vCPUs (AMD EPYC).", "Our DFT code, r²SCAN+rVV10 single point (18 atoms, 20 k-points, spin-polarised): 18 s on 16 vCPUs (Intel Xeon).", "Our DFT code, r²SCAN+rVV10 single point (18 atoms, 10 k-points): 28 s on 4 vCPUs (Intel Xeon).", "Our DFT code, r²SCAN+rVV10 relaxation, 2 runs (18 atoms): 35 s (81 k-points, 2 steps) and 36 s (20 k-points, 7 steps) on 16 vCPUs (Intel Xeon).", "Our DFT code, r²SCAN+rVV10 single point with band energies, 2 runs (18 atoms, 20 k-points): 25 s (bands at 10 k-points) and 49 s (bands at 26 k-points) on 16 vCPUs (Intel Xeon).", "Our DFT code, r²SCAN+rVV10 single point with band energies (18 atoms, 20 k-points, bands at 4 k-points): 49 s on 4 vCPUs (Intel Xeon).", "Our DFT code, r²SCAN+rVV10+SOC single point with band energies (18 atoms, 10 k-points, bands at 8 k-points): 45 s on 16 vCPUs (Intel Xeon).", "Together these used 62 vCPU-minutes."]}}